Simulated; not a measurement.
{"formula": "FrFePO4·6H2O", "space_group": "Imm2", "property": "magnetic ground state among collinear orders", "method": {"name": "r²SCAN+U (U = 2.5 eV on Fe)", "program": "dft", "known_error": "On oxides and halides with a U in our tests, it told rightly whether a magnet has a net moment or is an antiferromagnet in 158 of 184, missed measured ordered moments by 0.3 μB on average, and gave an order to 10 of 11 that really have none."}, "notes": ["The moments are spins alone, and a site's is that within a sphere whose radius is about 0.4 of its atom's shortest bond.", "The values with spin–orbit coupling rest on a further run, with no atom moved and the spins started along c. All the others leave it out.", "Nearly all the compounds of Fr from which the hull is built are copies of like elements' compounds, so a missing competing phase is likelier than usual.", "In our tests on oxides, the gap in r²SCAN with a U missed measured ones by 0.5 eV on average, and was about as often too wide as too narrow.", "With a U, an order of the d orbitals can distort a crystal far more than it really does."], "caution": "Some of these results are doubtful; see the notes after them.", "structure": {"cell": {"a": 7.009, "b": 7.206, "c": 10.126}, "sites": [["Fr", "2a", 0, 0, 0], ["Fe", "2b", 0, 0.5, 0.2555], ["H", "4c", 0.3839, 0, 0.4855], ["H", "4d", 0, 0.3841, 0.5156], ["H", "8e", 0.1741, 0.201, 0.6903], ["H", "8e", 0.2132, 0.1824, 0.3071], ["P", "2a", 0, 0, 0.4912], ["O", "2b", 0, 0.5, 0.0411], ["O", "2b", 0, 0.5, 0.4631], ["O", "4c", 0.1799, 0, 0.4025], ["O", "4d", 0, 0.1749, 0.5797], ["O", "8e", 0.2223, 0.3003, 0.2569]], "relaxed_in": "r²SCAN+U (U = 2.5 eV on Fe)", "starting_structure": "a guess, made by putting other elements into another crystal's structure, with its cell estimated from like compounds, by learned potentials and a fit to DFT's volumes"}, "values": {"magnetic_order": "ferromagnetic", "kind_of_order_is_decided_in_this_method": false, "net_moment_μB_per_formula_unit": 4.0, "magnetisation_T": 0.18, "site_moments_μB": {"Fe": 3.51}, "with_spin_orbit": {"sizes_of_spin_moments_μB": {"Fe": 3.51}, "net_spin_moment_μB_per_formula_unit": 4.0}, "without_it_on_the_same_k_points": {"sizes_of_spin_moments_μB": {"Fe": 3.51}, "net_spin_moment_μB_per_formula_unit": 4.0}, "list_of_orders": [{"order": "spins opposed in all of the Fe–Fe pairs at 7.01 Å, half at 7.13 Å and none at 7.21 Å", "energy_meV_per_magnetic_atom": -0.1}, {"order": "spins opposed in none of the Fe–Fe pairs at 7.01 Å, half at 7.13 Å and all at 7.21 Å", "energy_meV_per_magnetic_atom": -0.1}, {"order": "spins opposed in none of the Fe–Fe pairs at 7.01 Å, all at 7.13 Å and none at 7.21 Å", "energy_meV_per_magnetic_atom": 0.0}, {"order": "parallel spins", "energy_meV_per_magnetic_atom": 0}]}, "ground_state": {"method": "r²SCAN+U", "program": "dft", "energy_above_hull_meV_per_atom": 0}, "notes_on_the_results": {"notes": ["By their coarse meshes of k-points, the list's energies can be several meV off.", "The crystal's relaxation began in space group F-43m with 25 atoms in the primitive cell, and didn't keep that symmetry.", "The lowest calculated mixture of competing phases rests on the fitted energy of Fe, with which that metal's compounds are usually off by 0.1 eV for each of its atoms, and seldom by over 0.3. Alloys and other metal-rich compounds of Fe are left out in r²SCAN+U, and one of them might lower the mixture.", "The magnetic order is undecided, since the lowest states are too close to rank with confidence. One of them has opposed spins and no net moment, and the values are for another. The spins lie 7.0 Å or more apart and hardly couple, so they would be paramagnetic at all but the lowest temperatures.", "No state is clearly lower than this one, of those found from six collinear starts. The list's distances and energies, per Fe, are from rougher runs with fewer k-points, on the structure relaxed from parallel spins. With the full k-points, and relaxed only where that promised a gain, the best other state lies 0.1 meV per Fe lower. That is so slight that parallel spins are shown by convention. The list leaves out further states, from 0.0 up.", "The electrons with a U may settle in several states, and this is the lowest that a search found in this cell. The orbitals with a U have less symmetry than the starting structure, and the atoms were free to follow. A run that starts from free atoms' orbitals, with high parallel spins, ends instead in a metal. Before DFT's relaxation, which may have begun from a structure that a learned potential had relaxed, that lies 48 meV per atom above the lowest state that a search of the orbitals finds."]}}